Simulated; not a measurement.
{"formula": "C18H8N2", "space_group": "P2_1/c", "property": "Bader charges", "method": {"name": "r²SCAN+rVV10, with Bader's analysis of an all-electron density by linearised augmented plane waves (LAPW), on the structure that was relaxed by PAW", "program": "dft", "known_error": "We give no figure for the error by LAPW, which is used since the crystal has a C–C bond under 1.3 Å. How the electrons of a short C–C bond, triple or double, are divided between its two carbons is sensitive to the method and the basis, so those carbons' own charges are less sure than an element's mean."}, "notes": ["Sites are numbered by element in the order of the structure's list, and are given only where an element's atoms differ by 0.05 e or more.", "A Bader charge is not an oxidation state: in a salt it's usually smaller, and in an alloy it also counts how the atoms share the space.", "Our own script averages the atoms' charges, and gives any maximum of the density on a bond between two like atoms of a non-metal or metalloid to those atoms.", "The remaining notes are on the crystal's structure and ground state.", "In a crystal of molecules, the gap in r²SCAN+rVV10 was typically 35 to 45% narrower than by G₀W₀ in our tests."], "values": {"mean_charges_e": {"C": 0.11, "H": 0.06, "N": -1.24}, "charges_of_unlike_sites_e": {"C1": -0.01, "C2": 0.57, "C3": -0.02, "C4": 0.57, "C5": 0.09, "C6": -0.01, "C7": -0.05, "C8": -0.13, "C9": -0.04, "H1": 0.05, "H2": 0.04, "H3": 0.04, "H4": 0.12}, "mean_basin_volumes_Å3": {"C": 12.1, "H": 6.5, "N": 16.2}}, "structure": {"cell": {"a": 3.708, "b": 17.658, "c": 9.701, "beta": 101.58}, "sites": [["C", "4e", 0.0044, 0.0985, 0.1278], ["C", "4e", 0.0685, 0.7496, 0.3308], ["C", "4e", 0.0905, 0.0165, 0.5582], ["C", "4e", 0.1742, 0.1352, 0.2497], ["C", "4e", 0.2148, 0.6412, 0.4792], ["C", "4e", 0.2504, 0.7192, 0.4574], ["C", "4e", 0.2596, 0.0463, 0.6669], ["C", "4e", 0.3989, 0.607, 0.6046], ["C", "4e", 0.4382, 0.0778, 0.7861], ["H", "4e", 0.0402, 0.0382, 0.1155], ["H", "4e", 0.0931, 0.6904, 0.8101], ["H", "4e", 0.3472, 0.1036, 0.3339], ["H", "4e", 0.4223, 0.7534, 0.5376], ["N", "4e", 0.1406, 0.2093, 0.2717]], "relaxed_in": "r²SCAN+rVV10", "starting_structure": "a measured one from the Crystallography Open Database"}, "ground_state": {"method": "r²SCAN+rVV10", "program": "dft", "energy_above_hull_meV_per_atom": 477, "magnetic_order": "none"}, "notes_on_the_results": {"notes": ["The basins leave out 3% of the cell, where the density is under 0.001 electrons per bohr³."]}, "run_times": {"this_property": ["r²SCAN+rVV10 all-electron LAPW single point with Bader charges (56 atoms, 80 k-points): 5.7 min on 16 vCPUs (Intel Xeon)."]}}